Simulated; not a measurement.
{"formula": "Pa7Te", "space_group": "Fm-3m", "property": "orbital make-up of the electronic states", "method": {"name": "r²SCAN, with Löwdin's projections of the states", "program": "our DFT code", "known_error": "In our tests on 61 crystals, our DFT code and VASP agreed within 0.05 eV on a centre and 1 point on a share nine times in ten, but another choice of orbitals often changes a share by 10 to 60% of itself, and typically moves a centre by 0.1 eV, or by 0.3 for an early metal's d and 0.7 for a metal's p."}, "notes": ["Our DFT code projects the states on free atoms' orbitals, made orthogonal by Löwdin's method, and our own script averages over energy, so counts and shares are approximate.", "A shell's centre is the mean energy of the middle 80% of its filled states, over all its element's atoms, and its marks are the means around their 10% and 90% points. Its count includes its share of the bonds, so a formally empty shell has one too.", "Energies are from the Fermi level, and states are counted down to −12 eV, or −17 for Pa 6d, Te 5s and Te 5p. A shell may have gaps between its marks, so its centre is a mean and needn't be a level. Weight in a distant band can pull a mark far out, and the centre too.", "In reality the 5f states of Pa are much changed by spin–orbit coupling and by correlation, which are left out, so their figures are only a rough guide.", "Densities of states are of both spins, and are converged to about 5%, except beside narrow peaks and in dips. Those at the Fermi level are averaged over about 0.1 eV, so beside a steep edge they take in its tail.", "The rest of the states lies in shells that aren't named, such as most elements' outer s, or in no orbital, as between the atoms. Most metals' empty p shells aren't projected on, so their neighbours' counts and shares take in part of that weight.", "The d shell of Pa is wide enough to take in part of the neighbours' states, so its weight in the filled states and at the Fermi level can be too high.", "These states are calculated without spin–orbit coupling, which would split Te 5p.", "The remaining notes are on the crystal's structure and ground state.", "Few compounds of Pa have been made, so a missing competing phase is likelier than usual.", "DFT can miss strong correlation in the 5f bands of protactinium, so the real states at the Fermi level may be quite different."], "values": {"filled_shells": {"Pa 6d": {"electrons_per_atom": 2.8, "centre_eV": -2.18, "lower_mark_eV": -4.4, "upper_mark_eV": -0.6}, "Pa 5f": {"electrons_per_atom": 1.7, "centre_eV": -1.05, "lower_mark_eV": -2.5, "upper_mark_eV": -0.2}, "Te 5s": {"electrons_per_atom": 1.4, "centre_eV": -12.69, "lower_mark_eV": -13.1, "upper_mark_eV": -11.4}, "Te 5p": {"electrons_per_atom": 3.5, "centre_eV": -4.84, "lower_mark_eV": -5.9, "upper_mark_eV": -3.0}}, "states_at_the_fermi_level_per_eV_per_atom": 1.48, "mean_states_per_eV_per_atom_in_ranges_from_the_fermi_level": {"−1.5 to 0 eV": 1.32, "−0.3 to 0 eV": 1.25, "0 to 0.3 eV": 1.77, "0 to 1.5 eV": 3.93}, "shares_at_the_fermi_level_percent": {"Pa 5f": 72, "Pa 6d": 20, "Te 5p": 1, "the rest": 7}, "states_at_the_fermi_level_per_eV_per_atom_of_its_element": {"Pa 6d": 0.34, "Pa 5f": 1.22, "Te 5s": 0.014, "Te 5p": 0.073}}, "structure": {"cell": {"a": 9.209}, "sites": [["Pa", "4a", 0, 0, 0], ["Pa", "24d", 0, 0.25, 0.25], ["Te", "4b", 0.5, 0.5, 0.5]], "relaxed_in": "r²SCAN", "starting_structure": "a calculated one from the Alexandria database"}, "ground_state": {"method": "r²SCAN", "program": "our DFT code", "energy_above_hull_meV_per_atom": 0, "magnetic_order": "none"}, "notes_on_the_results": {"notes": ["Within 1.5 eV of the Fermi level the density of states, per eV and atom and averaged over about 0.1 eV, is highest (6.89) at +0.90 eV. Within 1.5 eV of the Fermi level it is lowest (1.14) at −1.30 eV."]}, "run_times": {"this_property": ["Our DFT code, r²SCAN single point with density of states (8 atoms, 7×7×7 k-mesh, 13×13×13 k-mesh for the density of states): 46 s on 4 vCPUs (Intel Xeon)."]}}